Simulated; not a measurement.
{"defect": "Ti in place of In", "passivant": "H", "place": "2.3 Å into the amorphous In₃GaZn₂O₈ from interface 1, amorphous In₃GaZn₂O₈ under amorphous Al₂O₃", "stack": "amorphous Al₂O₃ on amorphous In₃GaZn₂O₈", "series": ["H beside an impurity on one In site of amorphous In₃GaZn₂O₈ (at In3) in a stack of amorphous Al₂O₃ on amorphous In₃GaZn₂O₈, by the impurity"], "model": "The clean cell has 270 atoms and is 11.0 × 11.0 Å in the plane. It repeats 15 Å of amorphous In₃GaZn₂O₈ and 12 Å of amorphous Al₂O₃, with no vacuum. The periodic stack has 15 Å of amorphous In₃GaZn₂O₈ and 12 Å of amorphous Al₂O₃, with two abrupt interfaces and no hydrogen. Both glasses were melted and quenched together, with walls to keep their cations from mixing, on the learned potential NEP89, and then annealed on the learned potential PET-MAD, while a restraint kept the layers from polarising along the normal. This one was chosen from 8 that r²SCAN relaxed, by their energies, gaps, built-in fields and odd coordinations. It was quenched as InGaZnO₄, and In then replaced half of the Ga, evenly in depth and on the sites with more neighbours. r²SCAN aged it by keeping whichever of 882 local disturbances lowered it, and relaxed its atoms and its period at a fixed area. The glass rearranged on that replacement, with atoms moving by up to 2.1 Å, so a site may have other neighbours than in the InGaZnO₄ stack. It is one model of many possible local structures.", "method": "Plane-wave PAW DFT in our DFT code, with waves that fade out about a cutoff of 510 eV and end at 561, the one k-point (¼, ¼, ¼) and 0.01 eV of Gaussian smearing. The meta-GGA r²SCAN and the screened hybrid HSE06 each relaxed all the atoms, at a fixed lattice. The learned potential PET-MAD, which knows no charge, relaxed 44 starts of the bare defect and 112 with the passivant, and proposed their forms. Rough neutral single points, and then the relaxed states' orbitals, suggested which charges could be stable with the Fermi level between about -0.1 and 2.5 eV on HSE06's scale below. No charge past ±4 was tried, nor past ±2 in a cell that differs from the clean one only by an O atom or an added H. r²SCAN relaxed the likeliest forms, and any that were built by rule, with the charge +1 or 0 when bare and +2, +1 or 0 with the passivant. In each charge that the bare defect or the passivated one held, it also relaxed any new form among the lowest two that another learned potential found from those forms and 32 or more distortions. For the bare and the passivated defect that search had two rounds, whose starts and forms are counted together, repeats included. The second had more and other distortions, and handed up to twice as many forms to r²SCAN. HSE06 relaxed the lowest of them, and further starts. Each charge's lowest state was then solved again with a free spin and a search for lower electronic states. A charge counts only if it stays at the defect, and its periodic images are removed by this study's own solution of Komsa and Pasquarello's model for layered dielectrics. The single points are only of the charges that HSE06 holds. So small a cell can't show a shallow level. A layer's band edges are calculated apart, in the same functional on a k-mesh, and lined up by the potential at its inner atoms. They are the bulk material's, and lack a thin layer's confinement, though a monolayer's are those of the lone sheet. A crystal's have r²SCAN's shift from spin–orbit coupling, which nothing else has, and a glass's lie in the tails of its bands. No energy has vibrations or temperature.", "known_errors": "Against 10 measured activation energies of H₂'s reaction with dangling bonds and of the H's loss, with zero-point terms, HSE06 was 0.35 eV off on average (16% of their size). That missed our marks, but beat predicting no change between like cases. The others' mean misses were: HISS 0.36 eV (17%), r²SCAN 0.39 eV (18%). At the Si and Ge of a channel, its barriers counted from H₂ in the gas were on average 0.33 eV too low (21%), and its energies to free an H atom 0.48 eV too high (18%). Some of the measured barriers count from H₂ dissolved in the oxide, which could move that first error by 0.1 eV (6%) either way. Those are all in Si, SiGe, SiC or SiO₂, and no other material's, passivant's or step's energy was checked. r²SCAN's anharmonic X–H stretches were on average 2.6% from 12 measured ones, some of them on free surfaces. That failed our check, as it did no better between like cases than predicting no change. Against 10 measured levels of dangling bonds at Si and SiC under SiO₂, HSE06 was 0.58 eV off on average (28% of the gap). That failed our check, as it did no better between like cases than predicting no change. On Si its +1/0 levels were on average 0.31 eV too low (28%), and its 0/−1 levels 0.13 eV too high (12%). On SiC those of a C adatom over a second-layer C, which may not be the measured centre, were 2.01 eV too high (62%). Against 46 measured levels of main-group defects in bulk crystals, placed in the middle of such stacks' channels, HSE06 gave a value for 43, and was 0.13 eV off on average (7% of the gap). That missed our marks, but beat predicting no change between like cases. Against 24 measured levels of transition metals placed likewise, HSE06 was 0.18 eV off on average (13% of the gap). That passed our check. Against 9 measured levels in insulators, which are less surely assigned, HSE06 gave a value for 7, and was 0.54 eV off on average (8% of the insulator's calculated gap), mostly too low. That missed our marks, but beat predicting no change between like cases. Against 36 measured valence offsets at insulators, HSE06 was 0.73 eV off on average (36% of their size), mostly too low. That missed our marks, but beat predicting no change between like cases. HSE06's isotropic hyperfine couplings were a median of 22% from 9 measured ones. That missed our marks, but beat predicting no change between like cases. A 4×4 k-mesh moved r²SCAN's formation energies of seven defects by up to 0.03 eV (about 1%) in a stack on Si that is 12 Å wide, and a Si vacancy's by 0.18 eV (about 5%) in one of 11 Å. The search for forms had one round unless the method says two, and it can miss a lower one, above all in a glass. After one round, a harder search put some charge over 0.1 eV lower in r²SCAN in 18 of 70 random defects, by 0.55 eV on average (19% of those formation energies) and up to 1.3. After two, a third round did so in 8 of 50 others, by 0.47 eV on average (23% of those formation energies) and up to 1.0. A state with fewer than two unpaired electrons had our DFT code's light search for lower electronic states, and its standard one lowered none of 180 such states. In 139 defects, VASP's r²SCAN levels on the same structures differed by 0.02 eV on average (0.8% of the first layer's HSE06 gap). In 73 cases drawn at random, a wider search from another seed found a passivated form over 0.1 eV lower in r²SCAN for 21, by up to 3.44 eV (74% of its binding energy). In 69 cases, VASP's r²SCAN binding energy on the same structures differed by 0.03 eV on average (0.5%).", "notes": ["The lone interstitial: In HSE06's charge +1 it brings the new bonds Ga18–O129, Ga18–O193, In23–O127, Zn43–O104 and O78–H271.", "In HSE06 the valence band of amorphous Al₂O₃ reaches into the gap of amorphous In₃GaZn₂O₈, to 0.16 eV, so a level or a Fermi level under that lies in that band.", "Bare: None of the other charges that were tried gave HSE06 a deep level in that range. This cell can't show a shallow level.", "With the passivant: None of the other charges that were tried gave HSE06 a deep level in that range. This cell can't show a shallow level."], "conventions": "Edges, levels and orbitals count from each functional's own valence edge of amorphous In₃GaZn₂O₈, where that layer comes nearest to the bare defect, though a lone interstitial inside that layer counts from the edge at its own place. A built-in field makes that edge vary with depth, which moves any energy that changes the charge. A binding energy is what it takes to remove the passivant, and a reaction energy is negative where passivation gives energy off. An energy at an edge or at mid-gap has the Fermi level there in amorphous In₃GaZn₂O₈, and each defect in its lowest held charge. Atoms keep their numbers in the clean stack, added ones follow those, and z runs across the layers. Each near atom is at its periodic image nearest the defect, so a bond may cross the cell's edge. An IAO charge is an atom's charge in our DFT code's intrinsic atomic orbitals.", "band_edges_eV": {"HSE06": {"amorphous In₃GaZn₂O₈": {"valence": 0.0, "conduction": 2.26}, "amorphous Al₂O₃": {"valence": 0.16, "conduction": 5.6}}, "HISS": {"amorphous In₃GaZn₂O₈": {"valence": 0.0, "conduction": 3.19}, "amorphous Al₂O₃": {"valence": 0.07, "conduction": 6.58}}, "TASK": {"amorphous In₃GaZn₂O₈": {"valence": 0.0, "conduction": 2.07}, "amorphous Al₂O₃": {"valence": 0.04, "conduction": 6.16}}, "r²SCAN": {"amorphous In₃GaZn₂O₈": {"valence": 0.0, "conduction": 1.18}, "amorphous Al₂O₃": {"valence": 0.15, "conduction": 4.52}}}, "binding_energy_eV": {"against a free H atom": {"at the valence edge": {"HSE06": 5.28, "HISS": 5.82, "r²SCAN": 4.43}, "at mid-gap": {"HSE06": 4.15, "HISS": 4.22, "r²SCAN": 3.83}, "at the conduction edge": {"HSE06": 3.02, "HISS": 2.63, "r²SCAN": 3.24}}, "against interstitial H, as found at one place 5.3 Å into the amorphous In₃GaZn₂O₈": {"at the valence edge, where HSE06 gives that the charge +1": {"HSE06": -0.54, "r²SCAN": -0.53}, "at mid-gap, where HSE06 gives that the charge +1": {"HSE06": -0.54, "r²SCAN": -0.53}, "at the conduction edge, where HSE06 gives that the charge +1": {"HSE06": -0.54, "r²SCAN": -0.53}}}, "reaction_energy_at_mid-gap_eV": {"exchanging atoms with H₂ molecules": {"HSE06": -1.88, "HISS": -1.96, "r²SCAN": -1.5}}, "effect on the gap of amorphous In₃GaZn₂O₈": {"bare, it has the charge +1 across the gap, as a fixed charge or an ionised donor; with the passivant, it has the charge +2 across the gap, as a fixed charge or an ionised donor": ["HSE06", "HISS", "r²SCAN"]}, "lowest_held_charges_as_the_Fermi_level_rises_through_that_gap": {"bare": {"HSE06": ["+1"], "HISS": ["+1"], "TASK": ["+1"], "r²SCAN": ["+1"]}, "passivated": {"HSE06": ["+2"], "HISS": ["+2"], "r²SCAN": ["+2"]}}, "charge_transition_levels_eV": {"bare": "No deep level was found.", "passivated": "No deep level was found."}, "agreement_of_the_functionals": {"spread_of_the_binding_energy_at_mid-gap": "0.39 eV, or 9% of HSE06's binding energy", "all_give_the_reaction_with_the_elements_one_sign": true, "all_give_one_effect_on_the_gap": true}, "bare_at_mid-gap_in_HSE06": [{"charge": "+1", "net_spin_moment_mu_B": 0, "atoms": [{"atom": "Ti271", "bonds_angstrom": {"O268": 1.751, "O138": 1.864, "O74": 1.901, "O103": 1.994, "O266": 2.093}, "iao_charge": 1.51}, {"atom": "In29", "bonds_angstrom": {"O261": 2.105, "O64": 2.108, "O110": 2.114, "O263": 2.19, "O245": 2.197}, "iao_charge": 1.18, "iao_charge_in_the_clean_stack": 1.17}, {"atom": "O104", "bonds_angstrom": {"In38": 2.117, "In10": 2.141, "Zn44": 2.222}, "bond_angles_degrees": [98.3, 99.9, 112.5], "iao_charge": -0.97, "iao_charge_in_the_clean_stack": -0.91}, {"atom": "Zn44", "bonds_angstrom": {"O193": 1.892, "O138": 1.92, "O264": 2.118, "O104": 2.222}, "bond_angles_degrees": [84.7, 89.6, 90.0, 98.1, 152.5, 171.2], "iao_charge": 1.52, "iao_charge_in_the_clean_stack": 1.52}, {"atom": "O74", "bonds_angstrom": {"Ti271": 1.901, "In12": 2.046, "In10": 2.344}, "bond_angles_degrees": [100.0, 115.6, 142.9], "iao_charge": -0.83, "iao_charge_in_the_clean_stack": -0.92}], "new_bonds_angstrom": {"Zn44–O104": 2.22, "O74–Ti271": 1.9, "O103–Ti271": 1.99, "O138–Ti271": 1.86, "O266–Ti271": 2.09, "O268–Ti271": 1.75}, "broken_bonds_angstrom": {"In29–O104": 2.65, "Zn44–O74": 2.46}, "largest_move_of_a_host_atom_angstrom": {"within 5 Å": 0.3, "beyond": 0.13}, "localised_orbitals": [{"eV": 4.62, "spin": "both", "filling": 0.0, "share_on_the_near_atoms": 0.36, "largest_shares": {"Ti271": 0.25}}, {"eV": 4.7, "spin": "both", "filling": 0.0, "share_on_the_near_atoms": 0.61, "largest_shares": {"Ti271": 0.42}}], "included_correction_for_periodic_images_eV": 0.05}], "passivated_in_HSE06": [{"charge": "+2", "net_spin_moment_mu_B": 0, "atoms": [{"atom": "Ti271", "bonds_angstrom": {"O268": 1.744, "O138": 1.883, "O74": 1.911, "O103": 1.986, "O266": 2.083}, "iao_charge": 1.52}, {"atom": "H272", "bonds_angstrom": {"O216": 0.968}, "iao_charge": 0.39}, {"atom": "Zn44", "bonds_angstrom": {"O193": 1.872, "O138": 1.891, "O104": 2.046, "O74": 2.264}, "bond_angles_degrees": [78.5, 87.0, 99.0, 106.1, 111.6, 153.1], "iao_charge": 1.52, "iao_charge_in_the_clean_stack": 1.52}, {"atom": "O264", "bonds_angstrom": {"Al178": 1.782, "Ga11": 2.058, "In14": 2.117}, "bond_angles_degrees": [88.3, 108.6, 162.7], "iao_charge": -0.91, "iao_charge_in_the_clean_stack": -1.0}], "new_bonds_angstrom": {"Ga11–O264": 2.06, "Zn44–O104": 2.05, "O74–Ti271": 1.91, "O103–Ti271": 1.99, "O138–Ti271": 1.88, "O216–H272": 0.97, "O266–Ti271": 2.08, "O268–Ti271": 1.74}, "broken_bonds_angstrom": {"Zn44–O264": 2.58}, "largest_move_of_a_host_atom_angstrom": {"within 5 Å": 0.46, "beyond": 0.17}, "localised_orbitals": [{"eV": 4.32, "spin": "both", "filling": 0.0, "share_on_the_near_atoms": 0.55, "largest_shares": {"Ti271": 0.39}}, {"eV": 4.43, "spin": "both", "filling": 0.0, "share_on_the_near_atoms": 0.5, "largest_shares": {"Ti271": 0.37}}, {"eV": 4.83, "spin": "both", "filling": 0.0, "share_on_the_near_atoms": 0.36, "largest_shares": {"Ti271": 0.24}}], "included_correction_for_periodic_images_eV": 0.18, "near_atoms_angstrom": {"O266": [0.94, 0.95, -1.4], "H272": [0.56, -1.92, 0.34], "Ti271": [-0.56, 1.92, -0.34], "O103": [-1.68, 0.76, -1.5], "O268": [-1.33, 1.7, 1.21], "O216": [0.69, -2.0, 1.3], "O246": [-1.99, -1.59, 0.13], "Zn47": [-1.23, -1.37, 1.79], "O138": [0.98, 2.84, 0.22], "O85": [-0.26, -2.39, -1.89], "O112": [2.98, -1.22, -0.14], "Al179": [2.71, -1.56, 1.56], "O74": [-1.35, 3.62, -0.75], "In14": [2.14, 2.96, 1.94], "Zn43": [1.07, -3.94, -1.75], "Ga11": [1.11, -4.06, 1.58], "O193": [0.44, -4.55, -0.04], "Zn44": [0.64, 4.61, -0.34], "In12": [-2.55, 3.8, 0.92], "O106": [2.77, -3.31, 1.87], "O104": [1.03, 4.4, -2.34], "O264": [1.53, 4.98, 2.06], "Al178": [1.28, 5.4, 3.77]}}], "hydrogen's_vibrations_in_r²SCAN": {"charge": "+2", "stretches_with_only_that_bond's_atoms_moving_per_cm": [{"bond": "O216–H272", "length_angstrom": 0.973, "with_H": {"harmonic": 3630, "anharmonic_fundamental": 3439}, "with_D": {"harmonic": 2642, "anharmonic_fundamental": 2541}}], "harmonic_modes_of_its_H_with_all_other_atoms_held_per_cm": [800, 904, 3528], "their_zero_point_energy_eV": {"H": 0.324, "D": 0.229}}, "higher_forms_with_the_passivant": {"charge +2": {"r²SCAN": [{"eV_higher": 0.43, "net_spin_moment_mu_B": 0, "new_bonds_angstrom": {"In6–O132": 2.22, "In38–O138": 2.32, "O74–Ti271": 2.03, "O103–Ti271": 1.94, "O132–Ti271": 2.31, "O138–Ti271": 1.99, "Al170–O222": 2.27, "O266–Ti271": 2.07, "O266–H272": 0.99, "O268–Ti271": 1.76}, "broken_bonds_angstrom": {"In10–O132": 2.75, "In24–O132": 3.26, "In38–O266": 3.3, "Zn41–O132": 2.79, "O97–Al187": 2.46, "Al165–O222": 2.72}}, {"eV_higher": 0.51, "net_spin_moment_mu_B": 0, "new_bonds_angstrom": {"In6–O132": 2.22, "In38–O138": 2.36, "Zn44–O104": 2.29, "O74–Ti271": 2.01, "O103–Ti271": 1.93, "O138–Ti271": 1.96, "O266–Ti271": 2.08, "O266–H272": 0.98, "O268–Ti271": 1.73}, "broken_bonds_angstrom": {"In10–O132": 2.8, "In12–O268": 2.53, "In24–O132": 2.64, "In38–O266": 3.22, "Zn41–O132": 2.76}}, {"eV_higher": 0.7, "net_spin_moment_mu_B": 0, "new_bonds_angstrom": {"O74–Ti271": 1.95, "O103–Ti271": 2.01, "O104–H272": 0.97, "O138–Ti271": 1.87, "O266–Ti271": 2.08, "O268–Ti271": 1.76}, "broken_bonds_angstrom": {"In12–O268": 2.51, "O97–Al187": 2.39, "Al165–O222": 2.68}}, {"eV_higher": 0.75, "net_spin_moment_mu_B": 0, "new_bonds_angstrom": {"Zn44–O104": 2.09, "O74–Ti271": 1.87, "O103–Ti271": 1.98, "O138–Ti271": 1.8, "O266–Ti271": 2.03, "O268–Ti271": 1.92, "O268–H272": 0.98}, "broken_bonds_angstrom": {"In12–O268": 2.72, "In29–O104": 2.92, "Zn44–O74": 2.63}}, {"eV_higher": 0.79, "net_spin_moment_mu_B": 0, "new_bonds_angstrom": {"Ga11–O264": 1.89, "Zn44–O104": 2.05, "O74–Ti271": 2.23, "O103–Ti271": 2.0, "O138–Ti271": 1.88, "O216–Ti271": 2.0, "O216–H272": 0.97, "O266–Ti271": 2.11, "O268–Ti271": 1.81}, "broken_bonds_angstrom": {"Ga11–O216": 4.44, "Zn44–O264": 2.81, "Al179–O216": 3.21}}, {"eV_higher": 0.83, "net_spin_moment_mu_B": 0, "new_bonds_angstrom": {"Zn44–O104": 2.2, "O74–Ti271": 1.91, "O103–Ti271": 1.9, "O138–Ti271": 2.06, "O138–H272": 0.97, "O266–Ti271": 2.06, "O268–Ti271": 1.73}, "broken_bonds_angstrom": {"In12–O268": 2.68, "In29–O104": 2.76}}, {"eV_higher": 1.23, "net_spin_moment_mu_B": 0, "new_bonds_angstrom": {"Zn44–O104": 2.13, "O74–Ti271": 2.04, "O74–H272": 1.01, "O103–Ti271": 1.96, "O138–Ti271": 1.83, "Al170–O222": 2.25, "O266–Ti271": 2.09, "O268–Ti271": 1.76}, "broken_bonds_angstrom": {"In10–O74": 2.58, "In29–O104": 2.89, "Zn44–O74": 2.96, "O97–Al187": 2.41, "Al165–O222": 2.7}}]}}, "charges_tried_and_not_held_with_the_passivant": {"HSE06": {"+1": "an electron lay in the stack's own empty states, wholly or in part"}, "r²SCAN": {"+1": "an electron lay in the stack's own empty states, wholly or in part"}}, "run_times": ["r²SCAN relaxation in our DFT code, 56 runs (270 to 271 atoms): 64 to 494 s each on 16 vCPUs (AMD EPYC, Intel Xeon).", "search of the defect's forms with the learned potential PET-MAD, 6 runs (270 to 271 atoms): 424 to 1,177 s each on 16 vCPUs (AMD EPYC, Intel Xeon).", "r²SCAN single point with a search for lower states in our DFT code, 6 runs (270 to 271 atoms): 128 to 303 s each on 16 vCPUs (AMD EPYC, Intel Xeon).", "r²SCAN rough single points on the proposed forms in our DFT code, 17 runs (270 to 271 atoms): 82 to 396 s each on 16 vCPUs (AMD EPYC, Intel Xeon).", "relaxations with a learned potential, and not DFT, 11 runs (270 to 271 atoms): 5 to 21 s each on one shared H100.", "HSE06 relaxation in our DFT code, 7 runs (270 to 271 atoms): 18 to 70 s each on one H200.", "HSE06 single point with a search for lower states in our DFT code (270 atoms): 598 s on 32 vCPUs (AMD EPYC).", "HSE06 single point with a search for lower states in our DFT code, 3 runs (270 to 271 atoms): 35 to 46 s each on one H200.", "HISS single point with a search for lower states in our DFT code, 2 runs (270 to 271 atoms): 56 to 67 s each on one H200.", "HISS single point with a search for lower states in our DFT code (270 atoms): 909 s on 32 vCPUs (Intel Xeon).", "TASK single point with a search for lower states in our DFT code, 2 runs (270 atoms): 136 to 201 s each on 16 vCPUs (AMD EPYC).", "r²SCAN displacements of hydrogen in our DFT code (271 atoms): 356 s on 16 vCPUs (AMD EPYC).", "HSE06 relaxation in our DFT code, 3 runs (271 atoms): 428 to 656 s each on 16 vCPUs (AMD EPYC, Intel Xeon).", "HSE06 relaxation in our DFT code (271 atoms): 1,209 s on 32 vCPUs (AMD EPYC).", "HSE06 single point with a search for lower states in our DFT code (271 atoms): 42 s on one H100."]}